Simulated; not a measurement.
{"material": "amorphous SiO₂/largely crystalline HfO₂ with an oxide layer of 50% Ca and 50% Sr", "family": "dipole layers between amorphous silica and largely crystalline hafnia", "design": {"dopant": "Sr", "codopant": "Ca", "share": 50}, "added_cations_1e14_per_cm2": {"Ca": 3.63, "Sr": 3.63}, "method": "Learned potentials made this structure. NEP89 quenched the two films, and PET-MAD relaxed them, and then, with every mass set to 25 u, melted the middle of the stack at 5000 K, held it at 3200 K for 4.5 ps, cooled it to 1400 K in 9 ps and then to 100 K, and relaxed it. r²SCAN at 500 eV (PAW, Γ point, dipole correction) then relaxed it for up to 12 steps, towards 0.12 eV/Å. Atoms tagged 0 stayed where the potentials put them, and those tagged 2 moved as one body. The undoped stacks' and crystalline oxides' values were calculated beforehand in the DFT code, with the same PAW files. A threshold shift is the vacuum step of a blank, which is the same stack with a layer of HfO₂, less this stack's.", "check_against_measurements": "This method missed its check: for six elements, differences between mean shifts were 0.32 V off, where 0.25 was allowed and predicting no change gives 0.44. That supports a large change's direction, and not its size. The other quantities are unchecked. No measured shift was compared for Ca. Measured with Sr alone, in other stacks: the most negative of five caps of unknown dose (Kirsch et al., Applied Physics Letters, 2008), whose shifts were 0.25 to 0.6 V in size (Sivasubramani et al., VLSI Symposium 2007).", "limits": "There is no silicon channel, gate metal or fixed charge, and the layer was put at the interface by hand. The potentials have no explicit long-range electrostatics. PET-MAD's energies favour large dipoles more than r²SCAN's do, so it probably exaggerates differences between layers. The slab's free faces can set its gap. The melt's height is fixed by an assumed volume for each oxide, which the added thickness mostly repeats.", "note": "This is one small glass. Its step scatters from glass to glass by 0.6 to 1.2 V, depending on the layer, so only the mean of many is a prediction. A state's shares are as the DFT code divides it among the atoms, and another division would give other shares.", "zero_of_the_shifts": "The blank only adds HfO₂ to HfO₂, which should shift nothing, yet its vacuum step lies 0.26 ± 0.05 V from that of the stack with no layer, for an unknown cause. So the zero of these shifts is unsure by about that much, and those from the blank were mostly more negative than the measured ones.", "threshold_shift_of_all_cells_V": {"mean": -1.178, "standard_error": 0.075, "cells": 127, "mean_from_the_stack_with_no_layer": -0.917}, "r2SCAN": {"vacuum_step_hafnia_less_silica_eV": -0.15, "slab_gap_eV": 4.03, "highest_filled_state_shares": {"O": 0.95, "Si": 0.0, "Hf": 0.04, "Ca": 0.0, "Sr": 0.0}, "lowest_empty_state_shares": {"O": 0.65, "Si": 0.22, "Hf": 0.01, "Ca": 0.06, "Sr": 0.06}, "threshold_shift_V": -0.866, "largest_force_left_eV_per_angstrom": 0.084, "dopants": {"Ca": {"effective_coordination_number": 4.96, "oxygen_bond_angstrom": 2.33, "share_of_its_oxygens_on_Si": 0.65, "share_of_its_oxygens_on_Hf": 0.4}, "Sr": {"effective_coordination_number": 4.6, "oxygen_bond_angstrom": 2.513, "share_of_its_oxygens_on_Si": 0.5, "share_of_its_oxygens_on_Hf": 0.56}}, "Si_O_Si_bridges": 42, "oxygens_on_one_Si": 12, "O_O_bonds": 0}, "structure_from_the_learned_potentials": {"cell_angstrom": [10.5, 10.5, 29.0], "elements": "O Si O O O Si Si Si Si O O Si O O O O Si O O O O O O Si O Si O O O O O Si O O O O Si O O Si O O Si O Si Si O O O Si Si Si Si O Si Si O Si O O O Si Si O O O O O O O O O O Hf O O O Hf Hf Hf O O O Hf O O O O Hf Hf Hf Hf O Hf Hf O O O O O Hf Hf O O O Hf Hf Hf O O O O O O O Hf O O O O O O O Hf O O Hf Hf Hf O O Hf O O O O Hf O O O O O O Hf Ca Sr Ca O O Sr O Sr O O Sr O Ca O Ca O", "tags": "1001110111111100000110001101011101111010101110000101000111010000011100012222111221212111111121221122212122212222111211122112121221112211221122121111111111111111", "positions_angstrom": [[6.971, 7.397, 11.216], [4.524, 10.298, 5.896], [1.972, 4.996, 6.442], [3.576, 0.072, 9.957], [5.519, 2.142, 16.579], [4.145, 2.2, 13.283], [3.104, 3.962, 7.012], [0.554, 7.892, 11.78], [4.498, 4.867, 12.578], [0.625, 8.886, 10.418], [8.543, 5.914, 12.894], [9.72, 9.377, 13.735], [3.251, 2.012, 11.994], [7.116, 2.353, 9.838], [4.598, 0.019, 7.534], [3.506, 0.895, 5.233], [0.924, 6.164, 6.907], [7.426, 4.479, 6.289], [9.435, 8.549, 8.606], [1.618, 4.432, 10.684], [8.817, 9.572, 12.352], [1.912, 10.171, 6.838], [0.801, 6.593, 8.476], [9.848, 1.529, 6.24], [0.542, 6.8, 17.886], [7.311, 5.926, 11.942], [3.828, 8.836, 5.672], [6.569, 10.063, 11.259], [4.62, 3.964, 6.345], [8.692, 4.459, 16.157], [3.264, 6.559, 10.316], [0.025, 7.668, 9.418], [3.237, 8.404, 8.19], [5.681, 2.104, 12.633], [7.552, 3.111, 14.213], [2.129, 8.127, 12.163], [5.947, 8.595, 10.867], [7.57, 10.186, 7.489], [8.191, 1.562, 12.128], [2.565, 8.672, 6.716], [8.894, 9.17, 15.103], [9.697, 3.078, 6.647], [7.121, 1.795, 13.351], [3.509, 6.121, 12.883], [3.425, 7.274, 11.751], [2.15, 1.126, 6.116], [9.974, 0.565, 7.553], [9.91, 5.659, 6.523], [6.497, 2.114, 6.876], [2.982, 4.918, 10.072], [7.138, 0.727, 6.306], [8.113, 0.14, 11.357], [8.919, 4.444, 6.995], [8.658, 4.427, 8.613], [4.135, 9.626, 8.819], [7.356, 3.862, 9.475], [5.436, 8.748, 9.365], [9.034, 3.346, 15.015], [6.092, 4.233, 8.491], [4.684, 8.31, 11.899], [2.488, 2.455, 7.012], [8.942, 10.105, 8.371], [6.124, 3.7, 6.948], [1.508, 7.546, 6.233], [8.492, 1.073, 5.461], [7.456, 4.817, 10.782], [8.818, 0.144, 9.906], [10.337, 6.746, 10.824], [3.309, 4.565, 8.477], [6.03, 0.002, 5.36], [0.724, 1.404, 5.383], [10.19, 3.476, 13.957], [3.679, 2.754, 21.949], [5.429, 3.87, 22.231], [0.182, 5.28, 21.749], [5.422, 5.241, 23.7], [5.672, 6.64, 19.225], [7.07, 0.005, 19.652], [7.238, 5.476, 19.683], [7.182, 1.287, 23.34], [7.18, 0.031, 21.758], [5.486, 1.338, 20.01], [1.928, 10.491, 23.712], [5.522, 2.792, 18.597], [7.177, 8.004, 21.941], [3.802, 1.684, 18.333], [3.476, 9.66, 17.93], [0.467, 9.514, 17.867], [5.329, 8.241, 17.672], [3.696, 0.206, 19.71], [0.263, 5.536, 19.495], [1.911, 2.777, 18.411], [3.668, 5.281, 21.749], [8.959, 3.194, 17.963], [8.933, 3.869, 22.233], [8.926, 5.244, 23.7], [1.939, 9.317, 20.104], [5.196, 9.708, 16.108], [8.935, 10.492, 23.71], [5.43, 10.492, 23.713], [5.427, 9.122, 22.24], [3.785, 5.575, 19.491], [3.676, 0.03, 21.756], [3.8, 1.163, 14.429], [0.182, 2.754, 21.951], [3.673, 6.532, 23.334], [1.93, 3.872, 22.237], [0.258, 0.095, 19.572], [0.181, 0.032, 21.752], [0.176, 8.006, 21.944], [5.433, 2.434, 23.76], [1.922, 7.685, 23.764], [8.94, 4.008, 19.984], [5.338, 9.316, 20.02], [5.42, 4.184, 20.154], [3.681, 1.285, 23.34], [8.872, 6.527, 19.363], [8.944, 9.76, 20.092], [3.607, 7.033, 17.876], [1.932, 2.434, 23.767], [5.427, 7.682, 23.762], [0.382, 10.471, 13.818], [10.337, 1.685, 18.443], [7.174, 6.535, 23.329], [0.316, 4.123, 18.021], [7.172, 5.28, 21.745], [3.956, 0.841, 16.415], [8.928, 9.122, 22.236], [0.182, 1.283, 23.34], [6.289, 7.166, 16.316], [4.214, 3.795, 13.766], [1.955, 8.066, 18.427], [7.184, 2.755, 21.946], [8.923, 7.684, 23.761], [7.094, 9.35, 18.004], [1.932, 4.12, 20.063], [1.925, 9.122, 22.237], [3.675, 8.005, 21.95], [1.918, 1.336, 19.856], [3.758, 4.129, 18.124], [1.926, 5.242, 23.711], [8.931, 2.435, 23.767], [7.508, 1.664, 18.49], [0.175, 6.536, 23.334], [10.2, 4.539, 12.03], [8.967, 7.766, 17.218], [0.312, 0.592, 16.057], [2.029, 6.647, 19.901], [7.02, 4.226, 18.082], [1.766, 0.337, 11.726], [2.077, 1.722, 16.606], [6.416, 8.627, 14.298], [4.297, 4.343, 11.029], [6.964, 0.476, 14.197], [6.202, 4.76, 15.744], [10.406, 7.947, 13.228], [7.26, 0.574, 16.377], [5.964, 5.526, 12.836], [4.984, 1.904, 10.387], [9.089, 2.043, 16.07]]}, "structure_after_r2SCAN": {"cell_angstrom": [10.5, 10.5, 29.0], "elements": "O Si O O O Si Si Si Si O O Si O O O O Si O O O O O O Si O Si O O O O O Si O O O O Si O O Si O O Si O Si Si O O O Si Si Si Si O Si Si O Si O O O Si Si O O O O O O O O O O Hf O O O Hf Hf Hf O O O Hf O O O O Hf Hf Hf Hf O Hf Hf O O O O O Hf Hf O O O Hf Hf Hf O O O O O O O Hf O O O O O O O Hf O O Hf Hf Hf O O Hf O O O O Hf O O O O O O Hf Ca Sr Ca O O Sr O Sr O O Sr O Ca O Ca O", "tags": "1001110111111100000110001101011101111010101110000101000111010000011100012222111221212111111121221122212122212222111211122112121221112211221122121111111111111111", "positions_angstrom": [[7.034, 7.305, 11.036], [4.524, 10.298, 5.896], [1.972, 4.996, 6.442], [3.558, 0.091, 9.923], [6.067, 2.063, 16.441], [4.378, 2.134, 13.258], [3.104, 3.962, 7.012], [0.693, 7.956, 11.738], [4.534, 4.825, 12.573], [0.723, 8.93, 10.354], [8.544, 6.021, 12.88], [9.98, 9.422, 13.686], [3.46, 1.908, 11.992], [7.148, 2.312, 9.756], [4.598, 0.019, 7.534], [3.506, 0.895, 5.233], [0.924, 6.164, 6.907], [7.426, 4.479, 6.289], [9.435, 8.549, 8.606], [1.649, 4.391, 10.642], [9.022, 9.569, 12.32], [1.912, 10.171, 6.838], [0.801, 6.593, 8.476], [9.848, 1.529, 6.24], [1.111, 6.704, 17.743], [7.342, 5.905, 11.892], [3.828, 8.836, 5.672], [6.713, 9.967, 11.271], [4.62, 3.964, 6.345], [9.222, 4.399, 16.008], [3.323, 6.528, 10.296], [0.067, 7.707, 9.407], [3.237, 8.404, 8.19], [5.915, 2.177, 12.597], [7.901, 3.091, 14.14], [2.261, 8.159, 12.084], [6.027, 8.549, 10.821], [7.57, 10.186, 7.489], [8.372, 1.57, 12.008], [2.565, 8.672, 6.716], [9.216, 9.243, 15.084], [9.697, 3.078, 6.647], [7.362, 1.814, 13.284], [3.536, 6.075, 12.853], [3.518, 7.246, 11.733], [2.15, 1.126, 6.116], [9.974, 0.565, 7.553], [9.91, 5.659, 6.523], [6.497, 2.114, 6.876], [3.025, 4.899, 10.072], [7.138, 0.727, 6.306], [8.232, 0.102, 11.356], [8.919, 4.444, 6.995], [8.658, 4.427, 8.613], [4.135, 9.626, 8.819], [7.371, 3.835, 9.463], [5.459, 8.785, 9.349], [9.447, 3.278, 14.854], [6.092, 4.233, 8.491], [4.811, 8.229, 11.874], [2.488, 2.455, 7.012], [8.942, 10.105, 8.371], [6.124, 3.7, 6.948], [1.508, 7.546, 6.233], [8.492, 1.073, 5.461], [7.552, 4.718, 10.816], [8.888, 0.143, 9.887], [10.409, 6.813, 10.822], [3.309, 4.565, 8.477], [6.03, 0.002, 5.36], [0.724, 1.404, 5.383], [10.496, 3.425, 13.687], [4.272, 2.673, 21.802], [6.022, 3.79, 22.083], [0.776, 5.2, 21.601], [6.016, 5.16, 23.552], [6.257, 6.553, 19.102], [7.663, -0.086, 19.508], [7.814, 5.386, 19.547], [7.775, 1.207, 23.192], [7.773, -0.05, 21.611], [6.073, 1.232, 19.882], [2.521, 10.41, 23.564], [6.129, 2.682, 18.477], [7.77, 7.924, 21.794], [4.386, 1.62, 18.227], [4.033, 9.576, 17.807], [1.06, 9.426, 17.71], [5.892, 8.177, 17.608], [4.261, 0.127, 19.58], [0.836, 5.452, 19.351], [2.512, 2.72, 18.266], [4.261, 5.2, 21.601], [9.526, 3.114, 17.812], [9.526, 3.788, 22.086], [9.519, 5.163, 23.553], [2.519, 9.242, 19.958], [5.758, 9.633, 16.03], [9.528, 10.411, 23.563], [6.023, 10.411, 23.566], [6.02, 9.041, 22.093], [4.349, 5.481, 19.356], [4.269, -0.051, 21.609], [4.211, 1.031, 14.368], [0.775, 2.673, 21.804], [4.266, 6.452, 23.187], [2.523, 3.791, 22.09], [0.834, 0.009, 19.417], [0.774, -0.049, 21.605], [0.769, 7.925, 21.796], [6.026, 2.353, 23.612], [2.515, 7.604, 23.616], [9.518, 3.921, 19.825], [5.917, 9.223, 19.845], [5.998, 4.089, 20.004], [4.274, 1.204, 23.192], [9.444, 6.436, 19.219], [9.534, 9.674, 19.944], [4.183, 6.946, 17.764], [2.525, 2.353, 23.62], [6.02, 7.601, 23.614], [0.651, 10.501, 13.672], [10.843, 1.556, 18.252], [7.768, 6.454, 23.182], [0.888, 4.023, 17.885], [7.765, 5.199, 21.597], [4.518, 0.757, 16.326], [9.521, 9.041, 22.089], [0.775, 1.202, 23.193], [6.821, 7.095, 16.221], [4.303, 3.728, 13.739], [2.522, 7.972, 18.292], [7.777, 2.674, 21.799], [9.516, 7.603, 23.613], [7.69, 9.255, 17.873], [2.549, 4.058, 19.908], [2.518, 9.041, 22.09], [4.268, 7.924, 21.802], [2.475, 1.265, 19.684], [4.345, 4.065, 17.954], [2.519, 5.161, 23.563], [9.524, 2.354, 23.619], [8.069, 1.58, 18.34], [0.768, 6.455, 23.186], [10.237, 4.648, 11.922], [9.51, 7.652, 17.076], [0.841, 0.541, 15.985], [2.589, 6.571, 19.774], [7.592, 4.14, 17.944], [1.672, 0.615, 11.503], [2.63, 1.642, 16.505], [6.825, 8.523, 14.21], [4.325, 4.305, 11.016], [7.261, 0.452, 14.061], [6.646, 4.721, 15.709], [10.588, 7.956, 13.212], [7.809, 0.455, 16.22], [5.999, 5.51, 12.771], [5.049, 1.868, 10.361], [9.588, 1.972, 15.872]]}, "run_times": ["melt and quench of 2 cells with the learned potential PET-MAD, 64 runs (160 atoms): 1,929 to 5,325 s each on 4 vCPUs (AMD EPYC, Intel Xeon).", "r²SCAN relaxation, 127 runs (160 atoms): 106 to 887 s each on 16 vCPUs (AMD EPYC, Intel Xeon).", "HSE06 single point, 4 runs (160 atoms): 398 to 723 s each on 16 vCPUs (AMD EPYC, Intel Xeon)."]}